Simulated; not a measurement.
{"formula": "Ba(H2PO4)2", "space_group": "Pccn", "property": "spin–orbit splittings at the band edges", "method": {"name": "r²SCAN with spin–orbit coupling", "program": "dft", "known_error": "In our tests on 11 semiconductors with no atom heavier than tellurium, r²SCAN's split-off energies were typically 5% under the measured ones (in Carrier and Wei, arXiv:cond-mat/0403409), while its gaps are usually too narrow, and its spin splittings have had only one test against measurement (Sakano et al., arXiv:1205.3005)."}, "notes": ["The bands, and so the gap, were made self-consistent with spin–orbit coupling, with no atom moved.", "The crystal has an inversion, which with time reversal keeps every level twofold, so no band's spins are split.", "The remaining notes are on the crystal's structure and ground state.", "The gap in r²SCAN is typically 20 to 30% too narrow, by our tests."], "caution": "The crystal's structure or ground state is in some doubt; see the notes after the results.", "structure": {"cell": {"a": 7.801, "b": 10.312, "c": 8.559}, "sites": [["Ba", "4c", 0.25, 0.25, 0.0981], ["H", "8e", 0.0861, 0.5817, 0.2013], ["H", "8e", 0.1798, 0.6149, 0.9506], ["P", "8e", 0.0722, 0.5748, 0.7097], ["O", "8e", 0.0312, 0.0722, 0.2504], ["O", "8e", 0.0805, 0.1409, 0.8608], ["O", "8e", 0.0961, 0.6471, 0.8719], ["O", "8e", 0.237, 0.5687, 0.6174]], "relaxed_in": "r²SCAN", "starting_structure": "a measured one from the Crystallography Open Database"}, "values": {"r²SCAN_gap_without_the_coupling_eV": 6.41, "r²SCAN_gap_with_the_coupling_eV": 6.41, "valence_top_at": "Γ", "conduction_bottom_at": "Γ", "valence_spin_splitting_meV": 0, "valence_spin_splitting_coefficient_α_eV_Å": 0, "conduction_spin_splitting_meV": 0, "conduction_spin_splitting_coefficient_α_eV_Å": 0}, "ground_state": {"method": "r²SCAN", "program": "dft", "energy_above_hull_meV_per_atom": 0, "magnetic_order": "none"}, "notes_on_the_results": {"notes": ["Without the coupling, neither edge is a threefold level that lies clear of the other bands, so no split-off energy is given.", "The remaining notes are on the crystal's structure and ground state.", "Learned potentials relaxed some other structures of this formula and put them higher, and DFT didn't calculate them, so one may still be lower."]}, "run_times": {"this_property": ["r²SCAN+SOC single point with band energies (60 atoms, 3×3×3 k-mesh, with a search for the band edges over many further k-points): 45 s on 16 vCPUs (AMD EPYC)."]}}